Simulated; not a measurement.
{"formula": "Ba6AsS4", "space_group": "Cmcm", "property": "orbital make-up of the electronic states", "method": {"name": "r²SCAN+rVV10, with Löwdin's projections of the states", "program": "our DFT code", "known_error": "In our tests on 61 crystals, our DFT code and VASP agreed within 0.05 eV on a centre and 1 point on a share nine times in ten, but another choice of orbitals often changes a share by 10 to 60% of itself, and typically moves a centre by 0.1 eV, or by 0.3 for an early metal's d and 0.7 for a metal's p."}, "notes": ["Our DFT code projects the states on free atoms' orbitals, made orthogonal by Löwdin's method, and our own script averages over energy, so counts and shares are approximate.", "A shell's centre is the mean energy of the middle 80% of its filled states, over all its element's atoms, and its marks are the means around their 10% and 90% points. Its count includes its share of the bonds, so a formally empty shell has one too.", "Energies are from the Fermi level, and states are counted down to −17 eV. A shell may have gaps between its marks, so its centre is a mean and needn't be a level. Weight in a distant band can pull a mark far out, and the centre too.", "Densities of states are of both spins, and are converged to about 5%, except beside narrow peaks and in dips. Those at the Fermi level are averaged over about 0.1 eV, so beside a steep edge they take in its tail.", "The rest of the states lies in shells that aren't named, such as most elements' outer s, or in no orbital, as between the atoms. Most metals' empty p shells aren't projected on, so their neighbours' counts and shares take in part of that weight.", "The empty d shell of Ba is projected on for the shares, and not for the counts.", "The d shell of Ba is wide enough to take in part of the neighbours' states, so its weight at the Fermi level can be too high.", "These states are calculated without spin–orbit coupling, which would split Ba 5p.", "The remaining notes are on the crystal's structure and ground state.", "r²SCAN+rVV10 can give a metal moments that are too large, or that the real one lacks, and can choose the wrong order."], "caution": "The crystal's structure or ground state is in some doubt; see the notes after the results.", "values": {"filled_shells": {"Ba 5p": {"electrons_per_atom": 6.0, "centre_eV": -14.25, "lower_mark_eV": -14.9, "upper_mark_eV": -13.4}, "As 4s": {"electrons_per_atom": 1.8, "centre_eV": -9.75, "lower_mark_eV": -10.4, "upper_mark_eV": -9.7}, "As 4p": {"electrons_per_atom": 4.9, "centre_eV": -1.79, "lower_mark_eV": -2.3, "upper_mark_eV": -1.4}, "S 3p": {"electrons_per_atom": 5.5, "centre_eV": -3.56, "lower_mark_eV": -4.1, "upper_mark_eV": -3.1}}, "states_at_the_fermi_level_per_eV_per_atom": 0.18, "mean_states_per_eV_per_atom_in_ranges_from_the_fermi_level": {"−1.5 to 0 eV": 0.1, "−0.3 to 0 eV": 0.3, "0 to 0.3 eV": 0.22, "0 to 1.5 eV": 0.51}, "shares_at_the_fermi_level_percent": {"Ba 5d": 79, "S 3p": 3, "As 4p": 3, "the rest": 15}, "states_at_the_fermi_level_per_eV_per_atom_of_its_element": {"Ba 5d": 0.26, "As 4s": 0.005, "As 4p": 0.048, "S 3p": 0.014}}, "structure": {"cell": {"a": 4.554, "b": 14.806, "c": 22.777}, "sites": [["Ba", "4a", 0, 0, 0], ["Ba", "4c", 0, 0.1796, 0.25], ["Ba", "8f", 0, 0.2743, 0.585], ["Ba", "8f", 0, 0.4519, 0.1664], ["As", "4c", 0, 0.8421, 0.25], ["S", "8f", 0, 0.0918, 0.1243], ["S", "8f", 0, 0.3618, 0.0419]], "relaxed_in": "r²SCAN+rVV10", "starting_structure": "a calculated one from the Alexandria database"}, "ground_state": {"method": "r²SCAN+rVV10", "program": "our DFT code", "energy_above_hull_meV_per_atom": 37, "magnetic_order": "ferromagnetic", "kind_of_order_is_decided_in_this_method": false}, "notes_on_the_results": {"notes": ["Within 1.5 eV of the Fermi level the density of states, per eV and atom and averaged over about 0.1 eV, is highest (0.95) at +1.20 eV. Unaveraged, it is under 0.002, as in a gap or a very light band, from about −1.17 to −0.37 eV.", "The remaining notes are on the crystal's structure and ground state.", "The magnetic order is undecided, since a rougher run with opposed spins, which are slight within the atomic spheres, ended near or below parallel spins and wasn't followed up.", "The ground state's bands, in r²SCAN+rVV10, touch or overlap only slightly, and that functional can close a real gap."]}, "run_times": {"this_property": ["Our DFT code, r²SCAN+rVV10 single point with density of states, 2 runs (22 atoms, 192 k-points, 675-point k-mesh for the density of states, spin-polarised): 5.3 to 6.6 min each on 16 vCPUs (AMD EPYC).", "Of these, the runs added for the analysis of the shells (methods run: r²SCAN+rVV10) used 1.8 vCPU-hours.", "Of these, the runs added for the analysis of the Fermi level (methods run: r²SCAN+rVV10) used 85 vCPU-minutes.", "A calculation may also rest on runs that weren't added for it."]}}